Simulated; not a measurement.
{"formula": "LaRhO3", "space_group": "Pnma", "property": "relaxed structure and ground state", "method": {"name": "vdW-DF-cx", "program": "VASP 6.6.1", "in_general": "The crystal is relaxed with density functional theory in VASP, a plane-wave PAW code, using vdW-DF-cx, a nonlocal van der Waals functional, with spin. DFT starts from a learned potential's guess (PET-MAD or PET-OMat) where that lies near the starting structure, and from the starting structure too where the guess goes far. A few collinear magnetic orders are tried wherever a moment survives, and the relaxation keeps the starting symmetry unless such an order lowers it. All this is at 0 K, for perfectly ordered crystals, without zero-point energy, spin–orbit coupling or a Hubbard U. VASP gives the energies, forces and stresses, and our own optimiser moves the atoms and the cell, with the stress corrected for the finite cutoff."}, "values": {"volume_Å3_per_atom": 12.36, "density_g_per_cm3": 7.79, "formation_energy_eV_per_atom": -2.267, "band_gap_eV": 0.58, "least_direct_gap_eV": 0.6, "magnetic_order": "none"}, "structure": {"cell": {"a": 5.781, "b": 7.855, "c": 5.443}, "sites": [["La", "4c", 0.0686, 0.25, 0.4807], ["Rh", "4a", 0, 0, 0], ["O", "4c", 0.4762, 0.25, 0.5996], ["O", "8d", 0.1985, 0.5496, 0.6902]], "relaxed_in": "vdW-DF-cx", "starting_structure": "a measured one from the Crystallography Open Database", "before_relaxation": {"space_group": "Pnma", "cell": {"a": 5.7, "b": 7.897, "c": 5.524}, "sites": [["La", "4c", 0.057, 0.25, 0.486], ["Rh", "4a", 0, 0, 0], ["O", "4c", 0.4796, 0.25, 0.5918], ["O", "8d", 0.2022, 0.5475, 0.697]]}}, "measured": ["Measured at 294 K: a = 5.700 Å, b = 7.897 Å and c = 5.524 Å (Macquart et al., Crystal Growth & Design, 2006; COD 4511446). The relaxed volume is 0.6% smaller. In the measured cell, the relaxed fractional coordinates put every atom within 0.08 Å of its measured place."], "notes_on_the_results": {"notes": ["Relaxed LaRhO₃: space group Pnma, 20 atoms in the primitive cell, 12.36 Å³ per atom, 7.79 g/cm³", "Neighbours: La has 8 O at 2.35 to 2.72 Å [1 more O at 3.20 Å]. Rh has 6 O (2 at 2.04, 2 at 2.06 and 2 at 2.08 Å) [RhO₆ octahedron]. O1 has 2 Rh at 2.04 Å (148° apart) and 2 La at 2.35 and 2.44 Å. O2 has 2 Rh at 2.06 and 2.08 Å (147° apart) and 3 La (1 at 2.39, 1 at 2.61 and 1 at 2.72 Å). The shortest La–Rh distance is 3.18 Å, La–La 3.83 Å and Rh–Rh 3.93 Å.", "Formation energy: −2.267 eV per atom, from double hcp La (space group P6_3/mmc), fcc Rh (space group Fm-3m) and O₂ molecules.", "Magnetism: no moments survive from a start with parallel spins.", "Band gap (vdW-DF-cx): 0.58 eV, indirect, from Γ to a point near k = (0, 0.33, 0). At their nearest, the two edges' k-points lie 0.27 Å⁻¹ apart. The least direct gap is 0.60 eV, at Γ. Here k is in the reciprocal axes of the conventional cell."]}, "run_times": {"this_calculation": ["VASP, vdW-DF-cx single point, 3 runs (20 atoms): from 80 s (24 k-points, spin-polarised, light settings) to 9.4 min (90 k-points) on 32 vCPUs, summing to 14 min.", "The learned potential PET-OMat, finite-difference Hessian to precondition DFT's relaxation (20 atoms): 16 s on 4 vCPUs (AMD EPYC).", "VASP, vdW-DF-cx relaxation (20 atoms, 36 k-points, 4 steps): 3.7 min on 32 vCPUs (AMD EPYC).", "VASP, vdW-DF-cx single point with band energies (20 atoms, 90 k-points, bands at 128 k-points): 33 min on 32 vCPUs (AMD EPYC).", "Together these used 27 vCPU-hours."]}}